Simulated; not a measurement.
{"series": "CCHCHCCC*, on the clean faces of conductors", "what_changes": "the face", "about": "These values are gathered from the members' own records, and the series may have further members that aren't given here. A pair of members is compared in the methods that have both. The methods disagree on it if two put it in opposite orders, each by more than any stated margin, and it's otherwise too close to tell if one is within that margin. Signs are counted likewise. A percentage is null where the mean size is within the margin. Agreement between methods doesn't show that they're right.", "quantities": [{"quantity": "the energy of 6 CH4(g) → CCHCHCCC* + 11 H2(g), in eV", "methods_and_checks": ["Plane-wave PAW DFT. rev-vdW-DF2 made the structures and vibrations, from starts that learned potentials proposed, and r²SCAN+rVV10, optB88-vdW and RPBE are single points on those structures. optB88-vdW is close kin to rev-vdW-DF2, so their agreement shows little, and RPBE has no dispersion, so it binds large fragments too weakly. A star marks what is adsorbed. Each fragment is alone in its cell on a clean face, where a film that grows is crowded and rough. Energies are electronic, with no zero-point energy unless they say so. Against 9 binding energies of H, O and small molecules on Ru, Rh and Ir, derived from measurements, the mean absolute error was 0.33 eV (29% of the mean size) in rev-vdW-DF2, 0.49 (43%) in r²SCAN+rVV10, 0.33 (29%) in optB88-vdW and 0.29 (25%) in RPBE. In rev-vdW-DF2, all of them were too strong. RPBE's error is mostly that of NH₃ and two alkanes, which it binds too weakly or not at all. In rev-vdW-DF2, 7 differences between them of over 0.2 eV (0.61 on average) were 25% off, and 100% had the right sign. So rev-vdW-DF2 missed our pass mark (0.2 eV and 25%, with differences under 50% off and 85% right in sign). Trends between faces are barely tested. No measured case had a halogen, a precursor or a large ligand, or was on Mo or a compound."], "members": [{"member": "IrAl(110)", "rev-vdW-DF2": 8.49, "r²SCAN+rVV10": 9.28, "optB88-vdW": 8.52, "RPBE": 10.24}, {"member": "Ru(10-11)", "rev-vdW-DF2": 5.25, "r²SCAN+rVV10": 5.91, "optB88-vdW": 5.56, "RPBE": 7.36}], "agreement": {"margin": 0.05, "all methods but RPBE": {"on_each_member's_sign": {"agree": 2, "disagree": 0}, "on_each_pair's_order": {"agree": 1, "disagree": 0}}, "all methods": {"on_each_member's_sign": {"agree": 2, "disagree": 0}, "on_each_pair's_order": {"agree": 1, "disagree": 0}}, "r²SCAN+rVV10 against rev-vdW-DF2": {"on_each_member's_sign": {"agree": 2, "disagree": 0}, "on_each_pair's_order": {"agree": 1, "disagree": 0}, "mean_difference": 0.725, "mean_absolute_difference_as_percent_of_the_mean_size": 10.6, "mean_absolute_difference_in_changes_between_members_as_percent_of_their_mean_size": 4.0}, "optB88-vdW against rev-vdW-DF2": {"on_each_member's_sign": {"agree": 2, "disagree": 0}, "on_each_pair's_order": {"agree": 1, "disagree": 0}, "mean_difference": 0.17, "mean_absolute_difference_as_percent_of_the_mean_size": 2.5, "mean_absolute_difference_in_changes_between_members_as_percent_of_their_mean_size": 8.6}, "RPBE against rev-vdW-DF2": {"on_each_member's_sign": {"agree": 2, "disagree": 0}, "on_each_pair's_order": {"agree": 1, "disagree": 0}, "mean_difference": 1.93, "mean_absolute_difference_as_percent_of_the_mean_size": 28.1, "mean_absolute_difference_in_changes_between_members_as_percent_of_their_mean_size": 11.1}}}]}